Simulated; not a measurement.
{"formula": "Ni3(O2)4", "space_group": "R-3", "property": "shifts of the vibrations at Γ with pressure", "method": {"name": "harmonic modes at Γ, from force constants by displacements in r²SCAN+U, in cells with 2% less and more volume, with the shape and atoms relaxed, in the same magnetic order", "program": "The DFT code, with our own scripts for the modes and their slopes", "known_error": "In our only test on a metal, Sb, the slope was nearly twice the measured one, while in 14 insulators without moments, half of 62 measured slopes, all under 10 cm⁻¹ per GPa, were met within 0.4."}, "notes": ["A Grüneisen parameter is −d ln ν/d ln V, and a slope is that times the frequency over the bulk modulus, both at zero pressure and 0 K.", "In our tests on 20 non-magnetic metals in r²SCAN, 1.5 times the k-points along each axis changed the highest line's Grüneisen parameter by 3% or less in 18, and by 10 and 14% in the other two.", "The magnetic order lowers the symmetry, and so splits some lines. Their means are given.", "In our tests, two codes' Grüneisen parameters differed by up to 0.15 for lines above 170 cm⁻¹, and mostly by up to 0.4 for those from 90 to 150, and none under 90 was compared.", "The k-points can move a metal's low modes far: in our tests a denser mesh raised one by half in one metal, and made a large imaginary one real in another.", "Wavevectors q are in the reciprocal axes of the conventional cell.", "The remaining notes are on the crystal's structure and ground state.", "r²SCAN+U can choose the wrong magnetic order, or give one to a crystal that really has none."], "caution": "Some of these results are doubtful; see the notes after them.", "structure": {"cell": {"a": 6.67, "c": 8.052}, "sites": [["Ni", "9d", 0.5, 0, 0.5], ["O", "6c", 0, 0, 0.0902], ["O", "18f", 0.0491, 0.4352, 0.0258]], "relaxed_in": "r²SCAN+U (U = 2.4 eV on Ni)", "starting_structure": "a calculated one from the Open Quantum Materials Database"}, "values": {"highest_mode_slope_cm-1_per_GPa": 0.6, "highest_mode_gruneisen_parameter": 0.07, "least_gruneisen_parameter_of_modes_from_50_cm-1": 0.07, "modes": [{"frequency_cm-1": 171, "symmetry": "Au", "allowed_in": "infrared", "gruneisen_parameter": 0.85, "slope_cm-1_per_GPa": 1.2, "kinetic_energy_and_motion": "Ni 69%, O 31%"}, {"frequency_cm-1": 188, "symmetry": "Eu", "allowed_in": "infrared", "gruneisen_parameter": 0.66, "slope_cm-1_per_GPa": 1.0, "kinetic_energy_and_motion": "Ni 77%, O 23%"}, {"frequency_cm-1": 232, "symmetry": "Eu", "allowed_in": "infrared", "gruneisen_parameter": 0.95, "slope_cm-1_per_GPa": 1.8, "kinetic_energy_and_motion": "Ni 61%, O 39%"}, {"frequency_cm-1": 249, "symmetry": "Au", "allowed_in": "infrared", "gruneisen_parameter": 1.01, "slope_cm-1_per_GPa": 2.0, "kinetic_energy_and_motion": "Ni 57%, O 43%"}, {"frequency_cm-1": 323, "symmetry": "Eu", "allowed_in": "infrared", "gruneisen_parameter": 1.15, "slope_cm-1_per_GPa": 3.0, "kinetic_energy_and_motion": "O 63%, Ni 37%; shifts O₂ groups"}, {"frequency_cm-1": 324, "symmetry": "Au", "allowed_in": "infrared", "gruneisen_parameter": 1.14, "slope_cm-1_per_GPa": 3.0, "kinetic_energy_and_motion": "O 54%, Ni 46%"}, {"frequency_cm-1": 356, "symmetry": "Eg", "allowed_in": "Raman", "gruneisen_parameter": 1.63, "slope_cm-1_per_GPa": 4.7, "kinetic_energy_and_motion": "O 100%; turns O₂ groups"}, {"frequency_cm-1": 366, "symmetry": "Ag", "allowed_in": "Raman", "gruneisen_parameter": 1.57, "slope_cm-1_per_GPa": 4.7, "kinetic_energy_and_motion": "O 100%; turns O₂ groups"}, {"frequency_cm-1": 400, "symmetry": "Au", "allowed_in": "infrared", "gruneisen_parameter": 1.72, "slope_cm-1_per_GPa": 5.5, "kinetic_energy_and_motion": "O 73%, Ni 27%; shifts O₂ groups"}, {"frequency_cm-1": 405, "symmetry": "Eu", "allowed_in": "infrared", "gruneisen_parameter": 1.53, "slope_cm-1_per_GPa": 5.0, "kinetic_energy_and_motion": "O 74%, Ni 26%; shifts O₂ groups"}, {"frequency_cm-1": 407, "symmetry": "Au", "allowed_in": "infrared", "gruneisen_parameter": 1.26, "slope_cm-1_per_GPa": 4.1, "kinetic_energy_and_motion": "O 72%, Ni 28%; shifts O₂ groups"}, {"frequency_cm-1": 434, "symmetry": "Eu", "allowed_in": "infrared", "gruneisen_parameter": 1.86, "slope_cm-1_per_GPa": 6.5, "kinetic_energy_and_motion": "O 73%, Ni 27%; shifts O₂ groups"}, {"frequency_cm-1": 450, "symmetry": "Au", "allowed_in": "infrared", "gruneisen_parameter": 1.75, "slope_cm-1_per_GPa": 6.4, "kinetic_energy_and_motion": "O 84%, Ni 16%; shifts O₂ groups"}, {"frequency_cm-1": 460, "symmetry": "Eu", "allowed_in": "infrared", "gruneisen_parameter": 1.91, "slope_cm-1_per_GPa": 7.1, "kinetic_energy_and_motion": "O 86%; shifts O₂ groups"}, {"frequency_cm-1": 492, "symmetry": "Eg", "allowed_in": "Raman", "gruneisen_parameter": 1.03, "slope_cm-1_per_GPa": 4.1, "kinetic_energy_and_motion": "O 100%; turns O₂ groups"}, {"frequency_cm-1": 516, "symmetry": "Ag", "allowed_in": "Raman", "gruneisen_parameter": 0.95, "slope_cm-1_per_GPa": 4.0, "kinetic_energy_and_motion": "O 100%; turns O₂ groups"}, {"frequency_cm-1": 531, "symmetry": "Eg", "allowed_in": "Raman", "gruneisen_parameter": 0.48, "slope_cm-1_per_GPa": 2.1, "kinetic_energy_and_motion": "O 100%; turns O₂ groups"}, {"frequency_cm-1": 880, "symmetry": "Ag", "allowed_in": "Raman", "gruneisen_parameter": 0.59, "slope_cm-1_per_GPa": 4.2, "kinetic_energy_and_motion": "O 100%; stretches O–O"}, {"frequency_cm-1": 887, "symmetry": "Eg", "allowed_in": "Raman", "gruneisen_parameter": 0.78, "slope_cm-1_per_GPa": 5.6, "kinetic_energy_and_motion": "O 100%; stretches O–O"}, {"frequency_cm-1": 1005, "symmetry": "Ag", "allowed_in": "Raman", "gruneisen_parameter": 0.07, "slope_cm-1_per_GPa": 0.6, "kinetic_energy_and_motion": "O 100%; stretches O–O"}], "bulk_modulus_GPa": 124, "percent_change_of_axes_for_1_percent_of_volume": {"a": 0.3, "c": 0.4}}, "ground_state": {"method": "r²SCAN+U", "program": "dft", "energy_above_hull_meV_per_atom": 101, "magnetic_order": "ferrimagnetic"}, "notes_on_the_results": {"notes": ["If it's really a metal, free electrons largely hide the infrared lines.", "Its harmonic spectrum, by frozen waves, has a mode of 273i cm⁻¹ at q = (0, 0, 3/2), so the crystal may distort at 0 K, and all of this is for the undistorted structure. With a Hubbard U, so large an imaginary mode, beside unusually noisy force constants, may mean that the electrons' calculated state is itself unstable, or nearly so, to an order of charges or orbitals that its cell or symmetry leaves out. It then doesn't show that the real crystal distorts. The numbers here are for that same state, and may be far off. r²SCAN can invent an imaginary mode in a magnetic metal: in our test it gave a stable ferromagnet (hcp Co) a large one, in two programs.", "The remaining notes are on the crystal's structure and ground state.", "The crystal comes out as a metal with its U, which suits insulators: a U favours moments, and an order of charges or orbitals that would open a gap can be missed."]}, "run_times": {"this_property": ["r²SCAN+U relaxation in a fixed cell, 9 runs (11 atoms, 864 k-points, spin-polarised): from 44 s to 3.4 min (both of those: 3 steps) on 16 vCPUs, summing to 13 min.", "r²SCAN+U finite-difference Γ-point phonons with their ground state, 3 runs (11 atoms, 864 k-points, spin-polarised): 44 to 48 min each on 16 vCPUs (AMD EPYC), summing to 2.3 h.", "Together these used 40 vCPU-hours."]}}